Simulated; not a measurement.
{"formula": "Ti6CrSb2", "space_group": "P-62m", "property": "relaxed structure and formation energy", "method": {"name": "r²SCAN", "program": "dft", "known_error": "On magnetic metals in our tests, it missed measured formation enthalpies by 0.08 eV per atom and volumes by 2% on average. Its competing phases and elements may have used any of our builds. Put on one zero, their energies agreed within 0.13 meV per atom in nine of ten, but about one magnetic run in fifty ended in another state."}, "notes": ["A learned potential took the relaxation's first steps, and DFT finished it. No distortion of lower symmetry was looked for, except any that an order of spins or orbitals brings, so the crystal may be unstable against one.", "The values with spin–orbit coupling rest on a further run, with no atom moved and the spins started along c. All the others leave it out.", "The hull is built from a list of measured and predicted phases of these elements, in the same method. Most of those were relaxed by a learned potential and then loosely by DFT, which in a few left the potential's cell as it was.", "In our tests the cohesive energies of 22 transition metals missed by 0.4 eV per atom on average, and a compound carries its elements' errors in proportion.", "The states at the Fermi level are averaged over about 0.1 eV.", "A label such as Ti1 counts that element's sites, in the structure's order.", "Our list of phases has no other structure of this formula, so none was compared.", "r²SCAN puts the magnetic metals Cr, Fe and Co too low in energy beside many of their compounds, so one that has been made can seem unstable, most of all where that element is among its competing phases. In our tests, the formation energies of CoSb, Co₂P, Zr₂Co, HfCo₂, FeGe, FeSi and Cr₃Si lay about 0.1 to 0.2 eV per atom above measured ones, but those of Pt's alloys with Cr or Fe (CrPt₃, FePt, FePt₃ and Fe₃Pt) lay about as far below.", "r²SCAN can give a metal moments that are too large, or that the real one lacks, and can choose the wrong order."], "values": {"formation_energy_eV_per_atom": -0.315, "energy_above_hull_meV_per_atom": 80, "cohesive_energy_eV_per_atom": 4.39, "band_gap_eV": 0.0, "states_at_fermi_level_per_eV_per_atom": 0.72, "unenhanced_sommerfeld_coefficient_mJ_per_K2_per_mol_of_atoms": 1.7, "density_g_per_cm3": 6.03, "volume_Å3_per_atom": 17.82, "magnetic_order": "antiferromagnetic", "kind_of_order_is_decided_in_this_method": true, "net_moment_μB_per_formula_unit": 0.0, "formation_energy_with_spin_orbit_eV_per_atom": -0.314, "band_gap_with_spin_orbit_eV": 0.0, "states_at_fermi_level_with_spin_orbit_per_eV_per_atom": 0.72, "dimensions_of_bonding": 3, "is_polar": false, "nearest_neighbours_Å": {"Ti–Cr": 2.47, "Ti–Sb": 2.83}, "neighbours": {"Ti1": "1 Cr at 2.83 Å, 4 Sb at 2.85 Å and 8 Ti (4 at 3.02, 2 at 3.22 and 2 at 3.48 Å)", "Ti2": "2 Cr at 2.47 Å (89° apart), 2 Sb at 2.83 Å and 10 Ti at 3.02 to 3.48 Å", "Cr": "9 Ti (6 at 2.47 and 3 at 2.83 Å)", "Sb": "9 Ti (3 at 2.83 and 6 at 2.85 Å)"}, "shortest_distances_of_other_pairs_Å": {"Cr–Cr": 3.48, "Sb–Sb": 3.48}, "lowest_mixture_of_other_formulas": [{"formula": "Ti3Sb", "space_group": "Pm-3n", "share_of_atoms": 0.889, "formation_energy_eV_per_atom": -0.444, "structure_is_from": "the Materials Project"}, {"formula": "Cr", "share_of_atoms": 0.111}], "energy_above_that_mixture_meV_per_atom": 80}, "structure": {"cell": {"a": 7.295, "c": 3.479}, "sites": [["Ti", "3f", 0.3878, 0, 0], ["Ti", "3g", 0.7589, 0, 0.5], ["Cr", "1a", 0, 0, 0], ["Sb", "2d", "1/3", "2/3", 0.5]], "relaxed_in": "r²SCAN", "before_relaxation": {"source": "a calculated one from the Alexandria database", "space_group": "Amm2", "cell": {"a": 3.421, "b": 12.687, "c": 7.377}, "sites": [["Ti", "2a", 0, 0, 0], ["Ti", "2b", 0.5, 0, 0.373], ["Ti", "4d", 0, 0.1904, 0.4246], ["Ti", "4e", 0.5, 0.1193, 0.7381], ["Cr", "2a", 0, 0, 0.6105], ["Sb", "4e", 0.5, 0.1674, 0.1158]]}}, "notes_on_the_results": {"notes": ["The crystal's relaxation began in space group Amm2 with 9 atoms in the primitive cell, and ended within 0.03 Å of the higher symmetry of space group P-62m.", "The formation energy is relative to ω-Ti (lower in r²SCAN than its usual form), antiferromagnetic bcc Cr and rhombohedral Sb."]}, "run_times": {"relaxation_and_ground_state": ["The learned potential PET-OMat, first guess at the structure, which DFT may not use (9 atoms): 14 s on 4 vCPUs (AMD EPYC).", "r²SCAN single point, 12 runs (9 atoms): from 24 s (210 k-points, light settings) to 79 s (288 k-points, spin-polarised, light settings) on 4 vCPUs (Intel Xeon), summing to 10 min.", "r²SCAN single point, 10 runs (spin-polarised): from 22 s (18 atoms, 120 k-points, light settings) to 2.0 min (36 atoms, 144 k-points) on 16 vCPUs, summing to 11 min.", "r²SCAN relaxation, 9 runs: from 21 s (9 atoms, 275 k-points, 8 steps) to 2.9 min (36 atoms, 63 k-points, spin-polarised, 6 steps) on 16 vCPUs, summing to 12 min.", "r²SCAN single point with band energies (18 atoms, 270 k-points, bands at 211 k-points, spin-polarised): 2.4 min on 16 vCPUs (Intel Xeon).", "r²SCAN single point with density of states (18 atoms, 56 k-points, 448-point k-mesh for the density of states, spin-polarised): 55 s on 16 vCPUs (Intel Xeon).", "r²SCAN+SOC single point with density of states (18 atoms, 56 k-points, 448-point k-mesh for the density of states): 6.2 min on 16 vCPUs (Intel Xeon).", "Together these used 9.4 vCPU-hours."]}}